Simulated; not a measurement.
{"formula": "In2CrS4", "space_group": "Imma", "property": "plasma frequency and Fermi velocity", "method": {"name": "r²SCAN", "program": "The DFT code and BoltzTraP2 26.3.1", "known_error": "In our tests on 28 metals, its plasma frequencies missed the measured ones by 13% in the median and were mostly too high, most of all in the magnets Fe and FeSn, at 1.7 and 2.6 times the measured."}, "notes": ["BoltzTraP2 interpolated the bands from 518 irreducible k-points. The sums over the Fermi surface are at 300 K, without spin–orbit coupling. The plasma frequency is Drude's, unscreened. All electrons are taken to have one mean free path λ, which isn't calculated. Correlations that make electrons heavier are left out.", "These are the figures of the magnetic order that is given, and can change much with that order.", "The remaining notes are on the crystal's structure and ground state.", "r²SCAN can give a metal moments that are too large, or that the real one lacks, and can choose the wrong order."], "caution": "Some of these results are doubtful; see the notes after them.", "values": {"plasma_frequency_eV": 0.59, "rms_fermi_velocity_1e5_m_per_s": 2.05, "resistivity_times_mean_free_path_1e-16_ohm_m2": 334, "lowest_plasma_frequency_eV": 0.45, "highest_plasma_frequency_eV": 0.71, "resistivity_times_mean_free_path_along_best_axis_1e-16_ohm_m2": 219, "resistivity_times_mean_free_path_along_worst_axis_1e-16_ohm_m2": 567}, "structure": {"cell": {"a": 7.289, "b": 7.524, "c": 11.145}, "sites": [["In", "4a", 0, 0, 0], ["In", "4e", 0, 0.25, 0.6387], ["Cr", "4c", 0.25, 0.25, 0.25], ["S", "8h", 0, 0.0293, 0.2369], ["S", "8i", 0.2463, 0.25, 0.0127]], "relaxed_in": "r²SCAN", "starting_structure": "a calculated one from the Materials Project"}, "ground_state": {"method": "r²SCAN", "program": "dft", "energy_above_hull_meV_per_atom": 45, "magnetic_order": "antiferromagnetic", "kind_of_order_is_decided_in_this_method": false}, "notes_on_the_results": {"notes": ["The plasma frequency is 0.71 eV along c, 0.57 along a and 0.45 along b, with a root mean square of 0.59. On their own k-mesh, these sums have 0.069 states per eV and atom at the Fermi level.", "The resistivity times λ is 219 × 10⁻¹⁶ Ω m² along c, 376 along a and 567 along b, with a harmonic mean of 334.", "In this method it has few carriers, whose number rests on a slight overlap of the bands, so these figures are only rough.", "The remaining notes are on the crystal's structure and ground state.", "Learned potentials relaxed some other structures of this formula and put them higher, and DFT didn't calculate them, so one may still be lower.", "The magnetic order is undecided, since the lowest states are too close to rank with confidence.", "The ground state's bands, in r²SCAN, touch or overlap only slightly, and that functional can close a real gap."]}, "run_times": {"this_property": ["r²SCAN single point with band energies, 5 runs (14 atoms, 300 k-points, spin-polarised): from 28 s (bands at 72 k-points) to 1.7 min (bands at 320 k-points) on 16 vCPUs (AMD EPYC), summing to 5.1 min.", "BoltzTraP2, band interpolation and Boltzmann transport, 3 runs (14 atoms, 8 bands): from 3 s (72 irreducible k-points) to 4 s (518 irreducible k-points) on 4 vCPUs (AMD EPYC), summing to 11 s.", "Together these used 83 vCPU-minutes."]}}